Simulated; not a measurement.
{"formula": "Ba2B2O5", "space_group": "P2_1/c", "property": "lattice thermal conductivity", "of": {"temperature_K": 600}, "method": {"name": "the phonons' Boltzmann equation with three-phonon, four-phonon and isotope scattering, and wave-like tunnelling between branches, on forces from r²SCAN", "program": "The DFT code, phono3py 4.13 and FourPhonon 1.3, with our own scripts for the force constants", "known_error": "In our tests near 300 K, some in PBEsol, crystals that were too anharmonic for this method or had imaginary modes came out at 0.3 to 4 times the measured value."}, "notes": ["The crystal is taken as perfectly ordered, and any mixing of its elements on one kind of site, as in a solid solution, would usually lower the conductivity, and greatly if their masses differ widely.", "An element's sites are numbered in the order in which the structure lists them.", "Wavevectors q are in the reciprocal axes of the conventional cell.", "The remaining notes are on the crystal's structure and ground state.", "The gap in r²SCAN is typically 20 to 30% too narrow, by our tests."], "caution": "Some of these results are doubtful; see the notes after them.", "values": {"conductivity_W_per_m_K": null}, "structure": {"cell": {"a": 8.467, "b": 5.517, "c": 12.229, "beta": 92.04}, "sites": [["Ba", "4e", 0.1164, 0.0337, 0.3661], ["Ba", "4e", 0.3793, 0.5761, 0.1531], ["B", "4e", 0.1604, 0.0334, 0.079], ["B", "4e", 0.3354, 0.5598, 0.4048], ["O", "4e", 0.1056, 0.6103, 0.6598], ["O", "4e", 0.1483, 0.2222, 0.5731], ["O", "4e", 0.2433, 0.6033, 0.4982], ["O", "4e", 0.3555, 0.1615, 0.8603], ["O", "4e", 0.3904, 0.7329, 0.8586]], "relaxed_in": "r²SCAN", "starting_structure": "a calculated one from the Materials Project"}, "ground_state": {"method": "r²SCAN", "program": "dft", "energy_above_hull_meV_per_atom": 4, "magnetic_order": "none"}, "notes_on_the_results": {"notes": ["The conductivity isn't settled, since at 600 K the calculated widths of its phonons are on average 10.4% of their frequencies, and we trust this perturbation theory only up to 8%. Without four-phonon scattering, whose calculated rates are unsure once they are so high, the mean width would be 5.5%. The fitted force constants give no imaginary phonon.", "The solution itself came to 0.98 W/(m K), as a mean over directions. That and the figures below may be far off, and count as no values. In our tests, crystals that were too anharmonic mostly came out at 0.4 to 0.9 times their measured conductivities, but CuI at 4 times. The force constants were fitted to the forces in 70 randomly displaced supercells, with Born charges found by perturbation theory with r²SCAN.", "By direction, the solution came to 1.08 W/(m K) along a, 0.97 along b and 0.89 along c, and its principal values are 0.74, 0.97 and 1.21. The lowest lies 32° from the normal to a and b.", "The heat capacity is 2.24 MJ/(m³ K). In displacements as large as classical thermal motion's, the cubic forces are 20% of the harmonic ones. The strongest bonds set that figure, which says little of a loosely held atom. Over all the modes, most of which carry little heat, the phonons' widths are on average 10.4% of their frequencies, and would be 5.5% without four-phonon scattering. Four-phonon collisions make 30% of the scattering of those that carry the heat.", "Half of the heat is carried by phonons below 36 cm⁻¹, and nine tenths below 111, in a spectrum that reaches 1469 and whose widest gap runs from 781 to 999. Half is carried by free paths of over 9.7 nm, in modes that hold 0.48% of the heat capacity. Half is carried by phonons that are faster than 2.2 km/s, and half by those that live longer than 3.9 ps. These medians follow whichever modes still carry the heat, so more scattering can raise them.", "By frequency, in steps of 50 cm⁻¹ from zero, the shares of the heat are 69, 19, 4, 1, 1 and 1%, with 4% above 300. By branch, counted from the lowest at each wavevector, the first 6 carry 26, 26, 13, 3, 5 and 4%, and the other 102 together 23%.", "These are the 8 modes with the largest shares of the heat on this mesh of 135 wavevectors, each with its number of equivalent wavevectors, its frequency, speed and lifetime, and their joint share: branch 3 at q = (1/5, 0, 0), ×2, 36 cm⁻¹, 4.4 km/s, 9.3 ps, 7.0%; branch 2 at q = (0, 0, 1/3), ×2, 19 cm⁻¹, 2.4 km/s, 19 ps, 5.4%; branch 1 at q = (1/5, 0, 0), ×2, 18 cm⁻¹, 2.5 km/s, 22 ps, 5.3%; branch 2 at q = (1/5, 1/9, 0), ×4, 24 cm⁻¹, 2.3 km/s, 11 ps, 3.5%; branch 1 at q = (1/5, 1/9, 0), ×4, 22 cm⁻¹, 2.0 km/s, 11 ps, 2.9%; branch 2 at q = (0, 1/9, 1/3), ×4, 31 cm⁻¹, 2.6 km/s, 5.6 ps, 2.7%; branch 3 at q = (0, 1/9, 0), ×2, 35 cm⁻¹, 4.8 km/s, 4.0 ps, 2.7%; branch 1 at q = (0, 1/9, 1/3), ×4, 24 cm⁻¹, 2.2 km/s, 7.0 ps, 2.4%. The modes nearest Γ also stand for the longer waves that the mesh misses, so their shares, and those of the lowest frequencies, depend on the mesh. The four-phonon rates are sampled at random, so the lifetime and share of a mode that is scattered mostly that way can be far off.", "It would be 27% higher without four-phonon scattering, 1% higher with one isotope of each element, and the same by relaxation times, which treat every collision as resisting the flow. Tunnelling between modes gives 47% of it, or 0.46 W/(m K), which is left out of the shares of the heat above. Our own correction for the longest sound waves, which phono3py's mesh samples poorly, gives 11% of the conductivity. In grains of 100 nm, whose walls scatter every phonon, it is 0.90 W/(m K), or 92% as much. That includes 0.46 W/(m K) of tunnelling, which was calculated again with the walls' scattering added to the modes' widths. Of the heat in those grains, tunnelling aside, half is carried below 38 cm⁻¹ and nine tenths below 119, and the lowest three branches carry 60%. With tunnelling, the conductivity within such a grain is 0.96 W/(m K) along a, 0.92 along b and 0.83 along c. Tunnelling isn't calculated again for the mean values without four-phonon scattering and with one isotope of each element, but is held at 0.46 W/(m K).", "By the fitted force constants, the lowest optical mode at Γ is 43 cm⁻¹, moving the atoms mostly along b, with 78% of its kinetic energy on Ba (47% on Ba2 and 31% on Ba1) and 20% on O; and the lowest mode of the waves that double the cell, at q = (0, 0, 1/2), is 23 cm⁻¹, with 75% of its kinetic energy on Ba (38% on Ba1 and 37% on Ba2) and 20% on O. Under 40 cm⁻¹ the fit can be off by tens of cm⁻¹, and can hide a weak instability. A mode can be low because its atoms are heavy, so these shares needn't show which atom is held most loosely.", "At 600 K its phonons are strongly damped. Heat then also shifts their frequencies, which is left out, and can change the value by a third or more.", "A separate calculation of its harmonic spectrum, by frozen waves, found no imaginary mode at its own wavevectors."]}, "run_times": {"this_property": ["Drawing of randomly displaced supercells: 4 s on 4 vCPUs (AMD EPYC).", "r²SCAN single point, 74 runs: from 8 s (108 atoms, 2 k-points) to 44 s (180 atoms, 4 k-points) on 16 vCPUs, summing to 22 min.", "r²SCAN DFPT permittivity and Born charges with their ground state (36 atoms, 18 k-points, further k-points of its own for the field's response): 33 s on 16 vCPUs (AMD EPYC).", "phono3py and FourPhonon, phonon Boltzmann transport with three-phonon scattering and randomly sampled four-phonon processes, after a fit of force constants to given forces (36 atoms, 135 three-phonon q-points): 16 min on 16 vCPUs (AMD EPYC).", "Together these used 10 vCPU-hours."]}}